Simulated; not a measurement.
{"material": "amorphous Si₅₀B₂₂Mg₁₈Al₁₀ oxide", "nominal_atomic_percent": {"Al": 3.76, "B": 8.27, "Mg": 6.77, "O": 62.41, "Si": 18.8}, "how_its_cells_were_made": "The learned potential PET-MAD-S 1.6 cooled 6 melts of about 100 atoms (starting temperature 3800 to 4500 K) at 110 to 120 K/ps, with its pressure corrected to DFT's, to 45% of their starting temperature, and then to 300 K in a few ps. VASP, in r²SCAN+rVV10 without spin, then relaxed each glass's atoms and volume at 0 K. Springs kept the hot anions from pairing. So fast a quench leaves more disorder than a real glass has, and the composition may really crystallise or unmix.", "caution": "Some of these results are doubtful; see the notes after them.", "cell": "Number 6 of 6. One cell's values scatter about the glass's.", "atoms_in_the_cell": {"Al": 4, "B": 8, "Mg": 7, "O": 63, "Si": 19}, "structure": {"method": "A learned potential's quench, last relaxed in r²SCAN+rVV10 by our DFT code.", "cubic_cell_side_angstrom": 10.853, "positions_angstrom": {"Al": [[6.57, 0.26, 1.32], [8.79, 2.67, 5.47], [4.86, 4.2, 5.97], [2.85, 0.42, 3.11]], "B": [[7.71, 2.29, 1.02], [6.69, 8.66, 8.14], [9.86, 6.29, 6.56], [6.32, 2.19, 5.86], [5.78, 8.88, 10.34], [6.1, 1.89, 8.3], [4.95, 10.41, 4.95], [5.9, 6.35, 1.83]], "Mg": [[6.14, 3.54, 3.21], [1.49, 7.75, 5.75], [7.63, 4.85, 8.12], [1.28, 6.99, 8.59], [7.74, 10.34, 6.21], [10.44, 10.58, 5.12], [2.93, 8.74, 0.61]], "O": [[0.86, 9.13, 4.57], [0.78, 3.97, 7.72], [0.82, 10.38, 8.26], [5.47, 2.74, 4.97], [1.65, 5.65, 9.84], [8.73, 9.59, 4.65], [9.28, 10.59, 9.51], [2.31, 8.35, 7.37], [2.92, 1.53, 10.44], [4.97, 1.58, 8.93], [6.92, 2.07, 2.11], [5.74, 10.43, 5.9], [8.29, 3.48, 0.78], [10.51, 1.83, 8.65], [0.71, 7.85, 2.34], [10.18, 1.84, 4.82], [0.78, 2.8, 2.88], [6.05, 8.12, 9.2], [2.1, 9.93, 2.19], [2.68, 6.7, 1.24], [0.22, 6.82, 6.92], [4.14, 10.44, 3.98], [10.26, 10.21, 2.72], [6.05, 5.35, 6.73], [2.68, 6.86, 3.92], [4.87, 0.43, 1.06], [5.99, 2.69, 7.15], [3.37, 4.33, 6.84], [7.3, 1.41, 8.65], [4.64, 4.93, 4.3], [4.86, 7.31, 5.33], [7.28, 6.57, 4.76], [4.77, 8.66, 0.28], [4.24, 5.39, 10.43], [2.57, 2.02, 7.77], [3.37, 10.49, 8.61], [9.83, 5.86, 5.19], [7.47, 1.52, 5.61], [5.83, 4.97, 1.59], [6.77, 8.03, 6.92], [9.58, 0.04, 6.86], [8.79, 6.16, 7.33], [2.45, 4.14, 1.06], [6.91, 7.02, 1.25], [6.6, 4.46, 9.73], [1.58, 0.77, 4.28], [9.08, 3.39, 7.03], [7.96, 3.96, 4.55], [10.79, 3.86, 0.68], [4.94, 2.98, 0.42], [1.61, 3.09, 5.44], [7.76, 1.14, 0.21], [8.97, 8.11, 2.26], [0.88, 5.32, 2.72], [7.28, 9.89, 8.17], [5.04, 6.96, 2.68], [8.62, 5.61, 2.8], [3.24, 1.87, 2.26], [1.87, 8.59, 9.85], [6.72, 9.97, 10.59], [9.46, 4.21, 9.33], [7.43, 10.21, 2.48], [9.19, 6.0, 0.38]], "Si": [[8.47, 6.73, 1.64], [1.04, 3.96, 1.83], [1.73, 6.65, 2.57], [10.24, 0.26, 8.3], [5.49, 4.43, 10.84], [8.47, 5.52, 4.4], [2.1, 3.37, 6.97], [10.22, 3.32, 8.17], [2.72, 5.45, 0.09], [3.39, 1.22, 8.91], [6.28, 6.8, 6.02], [7.68, 0.05, 9.56], [2.12, 9.46, 8.51], [9.41, 4.41, 0.09], [0.85, 2.19, 4.36], [0.77, 9.34, 2.97], [3.98, 1.74, 0.83], [4.31, 6.48, 4.04], [8.74, 9.53, 3.04]]}}, "density": {"method": "The volume that VASP's r²SCAN+rVV10 gave after the learned potential's quench.", "known_error": "It was 4% from the measured density (root mean square) in 45 oxide glasses and dense films.", "g_per_cm3": 2.48}, "thermal_conductivity": {"method": "Calculated by the harmonic theory of Allen and Feldman, in r²SCAN+rVV10 without spin, by our plane-wave PAW DFT code. That relaxed the cell's atoms again at its volume, to 0.003 eV/Å, and found its force constants by perturbation theory, at 500 eV and Γ. They were interpolated to 4×4×4 wavevectors, with the long-ranged forces of the Born charges. A mode's diffusivity sums its couplings to the others by the heat flux, and we gave that sum's delta function a Gaussian's standard deviation of 1.5 meV, which is four spacings of the lower half of the modes. The modes have Bose–Einstein statistics, and the structure is frozen at every temperature. Anharmonicity, the long free paths of sound waves, any electrons' heat and a film's interfaces are left out.", "known_error": "It usually reads low, and it failed its check on films. For about 55 bulk oxide glasses at room temperature, it gave a median 0.8 of the measured value, and 0.65 to 1.1 for eight in ten. About a quarter of those were measured as diffusivities, which we multiplied by our own heat capacities. For 19 oxide and nitride films the median was 0.8 too, but that range was 0.5 to 1.6, and it predicted the changes between one laboratory's films no better than assuming none. In–Zn and In–Ga–Zn oxides read 0.45 to 0.75, and no oxide of Hf or Zr could be checked. Other temperatures are nearly unchecked, and the cold values can be much lower still, as Si₃N₄'s was at 100 K.", "at_300_k_w_per_m_k": 0.906, "along_x_y_and_z_at_300_k_w_per_m_k": [0.942, 0.827, 0.949], "by_temperature_w_per_m_k": {"100 K": 0.445, "150 K": 0.625, "200 K": 0.75, "250 K": 0.84, "300 K": 0.906, "400 K": 0.995, "500 K": 1.05, "600 K": 1.09}}, "dielectric_response": {"method": "Perturbation theory in r²SCAN+rVV10 by our DFT code, on a shifted 2×2×2 mesh, with the ions' part from the harmonic modes at Γ. One soft mode can dominate that part in a cell.", "known_error": "These weren't themselves checked against measurements. In 356 oxide cells both constants were a median 2% above those of a method in VASP, whose static constant erred by about 25% against measured oxides. That one was 1.6 to 1.8 times too high for five of nine films with much La or Zr, and only 0.4 to 0.6 of the four highest measured constants, those of Nb₂O₅, SrTa₂O₆, LaLuO₃ and a bismuth borate.", "electronic_dielectric_constant": 2.38, "static_dielectric_constant": 5.3, "mean_born_charges_e": {"Al": 2.72, "B": 2.09, "Mg": 2.07, "O": -1.63, "Si": 3.2}}, "notes_on_the_results": {"caution": ["In this cell, as last relaxed in r²SCAN+rVV10 by our DFT code, boron has only two neighbours within 2 Å at 1 of 8 sites. The learned potential's fast quench often leaves such atoms, which a real glass needn't have. In r²SCAN+rVV10, cells with them typically have a harmonic mode at 1,800 to 2,100 cm⁻¹, which cells without them lack."]}, "run_times": ["r²SCAN+rVV10 relaxation, perturbation theory with a field and Allen–Feldman sums in our DFT code (101 atoms): 387 s on 16 vCPUs (AMD EPYC)."]}